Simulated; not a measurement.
{"formula": "Si2SeS3", "space_group": "Cm", "property": "point defect", "of": {"defect": "Se on S's site", "site": ["S", "2a", 0.6164, 0, 0.3186]}, "method": {"name": "DD-RSH-CAM supercell at one k-point, with the atoms held where r²SCAN+rVV10 left them after a search in PBEsol, and corrected for its size", "program": "VASP 6.6.1, with our DFT code for the band gap and the permittivities, and pydefect 0.10.1 for the correction", "known_error": "This sort of defect wasn't checked systematically, but donors' levels deeper than 0.1 eV were 0.4 eV from measured ones on average, and anion vacancies' 0.2 eV."}, "notes": ["Charges from +2 to −2 were calculated, in a supercell of 48 atoms whose images lie 11.2 Å apart. There, at one mean-value k-point, away from Γ, VASP relaxed 16 defect structures with PBEsol, and then, with r²SCAN+rVV10, the best at each charge that the defect held. A relaxation stops, often at its first step in the second functional, once it is predicted to gain under 4 meV more in the first or 8 meV in the second, and that gain is counted. One that runs out of steps may have up to 50 meV left. The size correction (after Kumagai and Oba) uses a static permittivity of 3.7 to 8.0 by axis. Of three sites it is on the one that is lowest at a charge of 0, by 0.01 and 0.02 eV in PBEsol. Its other charges were started only there, and on another site its levels may differ.", "An electron that might trap itself beside it wasn't sought. Only the nearest neighbours are listed, so longer bonds may be left out.", "The remaining notes are on the crystal's structure and ground state.", "The gap in r²SCAN+rVV10 is typically 20 to 30% too narrow, by our tests."], "caution": "Some of these results are doubtful; see the notes after them.", "values": {"host_band_gap_eV": 4.46, "stable_charges": [1, 0], "transition_levels": [{"charges": "+1/0", "above_valence_band_eV": 0.28, "below_conduction_band_eV": 4.17}]}, "structure": {"cell": {"a": 11.173, "b": 5.597, "c": 5.618, "beta": 119.97}, "sites": [["Si", "4b", 0, 0.2472, 0], ["Se", "2a", 0.3722, 0, 0.6461], ["S", "2a", 0.1181, 0, 0.9115], ["S", "2a", 0.6164, 0, 0.3186], ["S", "2a", 0.8865, 0, 0.1012]], "relaxed_in": "r²SCAN+rVV10", "starting_structure": "a calculated one from the Open Quantum Materials Database"}, "ground_state": {"method": "r²SCAN+rVV10", "program": "our DFT code", "energy_above_hull_meV_per_atom": 13, "magnetic_order": "none"}, "notes_on_the_results": {"notes": ["VASP then ran DD-RSH-CAM on two of the defect's structures and on the perfect cell, with the atoms held. Those are the states that were stable in r²SCAN or might become so, and the hybrid hasn't tested any other charge. The valence-band top is the perfect cell's highest level, moved by r²SCAN's step from its k-point to the true top, and the gap of 4.5 eV is DD-RSH-CAM's by our DFT code. DD-RSH-CAM's share of exact exchange falls from 100% at short range to 24% at long range, which is the inverse of the crystal's electronic permittivity, and is half way between at 0.4 Å.", "As the Fermi level rises through the gap, the defect's charge goes from +1 to 0. (+1/0) lies 0.28 eV above the valence-band top and 4.17 eV below the conduction-band bottom. No negative state was found to be stable in the gap.", "Counting from the valence-band top, the study from r²SCAN+rVV10's energies, in HSE06's gap of 3.5 eV, has (+1/0) at 0.19 eV. That puts (+1/0) 3.30 eV below HSE06's conduction-band bottom. That study's energy at a charge of +1 isn't plain r²SCAN's, whose self-interaction tends to spread a carrier. The trapped hole's energy is taken from its orbital, as calculated in the same structure without that carrier.", "At a charge of 0, it has 2 Si at 2.28 Å, where S had 2 Si at 2.14 Å. At a charge of +1, with one unpaired electron and 81% of the atoms' spin on two Se, it has 2 Si at 2.33 Å, where S had 2 Si at 2.14 Å, and lies 0.5 Å off the site.", "At a charge of 0, DD-RSH-CAM leaves a force of 0.7 eV/Å, net of any in the perfect cell, on an atom, so that state might gain up to some tenths of an eV by relaxing."]}, "run_times": {"this_property": ["Our DFT code, r²SCAN DFPT permittivity and Born charges with their ground state (6 atoms, 4×4×4 k-mesh, further k-points of its own for the field's response): 12 s on 16 vCPUs (AMD EPYC).", "Our DFT code, RPA@r²SCAN dielectric matrix at one q-point with its ground state (6 atoms, 4 k-points, 635 empty bands, 150 eV screening cutoff): 9 s on 16 vCPUs (AMD EPYC).", "Our DFT code, DD-RSH-CAM single point (6 atoms, 4×4×4 k-mesh): 35 s on 16 vCPUs (AMD EPYC).", "Our DFT code, DD-RSH-CAM's screened stand-in single point with band energies (6 atoms, 4×4×4 k-mesh, bands at 2 k-points): 52 s on 16 vCPUs (AMD EPYC).", "Our DFT code, r²SCAN single point, 2 runs (6 atoms): 8 s (4×4×4 k-mesh) and 14 s (245 k-points) on 4 vCPUs (AMD EPYC).", "Our DFT code, r²SCAN single point with band energies, 4 runs (6 atoms): from 8 s (4×4×4 k-mesh, bands at 10 k-points) to 18 s (4×4×4 k-mesh, bands at 132 k-points) on 4 vCPUs (AMD EPYC), summing to 46 s.", "Our DFT code, HSE06 single point with band energies (6 atoms, 4×4×4 k-mesh, bands at 2 k-points): 34 s on 16 vCPUs (AMD EPYC).", "Our DFT code, r²SCAN DFPT Γ-point phonons, permittivity and Born charges with their ground state (6 atoms, 4×4×4 k-mesh, further k-points of its own for the field's response): 16 s on 16 vCPUs (AMD EPYC).", "pydefect, finite-size charge corrections, 18 runs: 2 to 5 s each on 4 vCPUs, summing to 42 s.", "Its runs, timed or not, include those on the perfect crystal, and the semilocal search for the defect's structures."]}}